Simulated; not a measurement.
{"series": "interstitial H in a stack of HfO₂/SiO₂ on Si(110), by its depth at interface 1, the upper (110) face of Si under SiO₂", "what_changes": "its depth, and with it the local bonds and strain, and the potential of any built-in field, which in a glass is an accident of this small cell", "about": "These values are gathered from the members' own records, and the series may have further members that aren't given here. A pair of members is compared in the methods that have both. The methods disagree on it if two put it in opposite orders, each by more than any stated margin, and it's otherwise too close to tell if one is within that margin. Signs are counted likewise. A percentage is null where the mean size is within the margin. Agreement between methods doesn't show that they're right.", "quantities": [{"quantity": "the formation energy of charge 0, in eV, with atoms exchanged with their elements", "methods_and_checks": ["Plane-wave PAW DFT, with waves that fade out about a cutoff of 510 eV and end at 561, the one k-point (¼, ¼, ¼) and 0.01 eV of Gaussian smearing. The meta-GGA r²SCAN and the screened hybrid HSE06 each relaxed all the atoms, at a fixed lattice. Each cell is a periodic stack of 200 to 350 atoms or so, and a charge's images are corrected for in a model of layered dielectrics. Each charge has the lowest form that a search found near that site with the charge kept at the defect. Where a level lies outside the stack's gap, one of its charges is only metastable, and may lie several eV over a form that gives its carrier to the bands. A layer's band edges are calculated apart, in the same functional on a k-mesh, and lined up by the potential at its inner atoms. They are the bulk material's, and lack a thin layer's confinement, though a monolayer's are those of the lone sheet. A crystal's have r²SCAN's shift from spin–orbit coupling, which nothing else has, and a glass's lie in the tails of its bands. Against 10 measured levels of dangling bonds at Si and SiC under SiO₂, HSE06 was 0.58 eV off on average (28% of the gap). That failed our check, as it did no better between like cases than predicting no change. On Si its +1/0 levels were on average 0.31 eV too low (28%), and its 0/−1 levels 0.13 eV too high (12%). On SiC those of a C adatom over a second-layer C, which may not be the measured centre, were 2.01 eV too high (62%). Against 46 measured levels of main-group defects in bulk crystals, placed in the middle of such stacks' channels, HSE06 gave a value for 43, and was 0.13 eV off on average (7% of the gap). That missed our marks, but beat predicting no change between like cases. Against 24 measured levels of transition metals placed likewise, HSE06 was 0.18 eV off on average (13% of the gap). That passed our check. Against 9 measured levels in insulators, which are less surely assigned, HSE06 gave a value for 7, and was 0.54 eV off on average (8% of the insulator's calculated gap), mostly too low. That missed our marks, but beat predicting no change between like cases. Against 36 measured valence offsets at insulators, HSE06 was 0.73 eV off on average (36% of their size), mostly too low. That missed our marks, but beat predicting no change between like cases. HSE06's isotropic hyperfine couplings were a median of 22% from 9 measured ones. That missed our marks, but beat predicting no change between like cases."], "members": [{"member": "6.5 Å into the Si from interface 1, the upper (110) face of Si under SiO₂ (started beside Si51)", "HSE06": 1.84, "HISS": 1.93, "r²SCAN": 1.74}, {"member": "3.4 Å into the Si from interface 1, the upper (110) face of Si under SiO₂ (started beside Si73)", "HSE06": 1.65, "HISS": 1.68, "r²SCAN": 1.52}, {"member": "1.2 Å into the Si from interface 1, the upper (110) face of Si under SiO₂ (started beside O97)", "HSE06": 1.08, "HISS": 1.02, "r²SCAN": 0.99}, {"member": "1.2 Å into the Si from interface 1, the upper (110) face of Si under SiO₂ (started beside O100)", "note": "In charge +1 the atoms ended in different forms in HSE06 and r²SCAN, so part of their difference is one of structure.", "HSE06": 1.08, "HISS": 1.02, "r²SCAN": 0.99}, {"member": "0.6 Å into the Si from interface 1, the upper (110) face of Si under SiO₂ (started beside Si88)", "HSE06": 1.53, "HISS": 1.64, "r²SCAN": 1.43}, {"member": "0.1 Å into the Si from interface 1, the upper (110) face of Si under SiO₂ (started beside O98)", "note": "In HSE06's charge 0 the defect's rebonding has left Si91 short of a bond, about 4 Å away and 1.0 Å into the Si from interface 1, the upper (110) face of Si under SiO₂. In charge 0 an unpaired electron is centred there. A carrier on such an atom counts as staying at the defect, but the place given and the model of the images don't follow it there. ", "HSE06": 1.19, "HISS": 1.19, "r²SCAN": 1.07}, {"member": "1.8 Å into the amorphous SiO₂ from interface 1, the upper (110) face of Si under SiO₂ (started beside O209)", "note": "In HSE06's charge 0 the H is no atom or hydride, but still a proton on an anion, and each electron beyond charge +1 lies on the stack's own atoms beside it.", "HSE06": 1.5, "HISS": 1.54, "r²SCAN": 1.43}], "agreement": {"margin": 0.05, "all methods": {"on_each_member's_sign": {"agree": 7, "disagree": 0}, "on_each_pair's_order": {"agree": 18, "disagree": 0, "too_close_to_tell": 3}}, "HISS against HSE06": {"on_each_member's_sign": {"agree": 7, "disagree": 0}, "on_each_pair's_order": {"agree": 18, "disagree": 0, "too_close_to_tell": 3}, "mean_difference": 0.0214, "mean_absolute_difference_as_percent_of_the_mean_size": 4.0, "mean_absolute_difference_in_changes_between_members_as_percent_of_their_mean_size": 22.6}, "r²SCAN against HSE06": {"on_each_member's_sign": {"agree": 7, "disagree": 0}, "on_each_pair's_order": {"agree": 19, "disagree": 0, "too_close_to_tell": 2}, "mean_difference": -0.1, "mean_absolute_difference_as_percent_of_the_mean_size": 7.1, "mean_absolute_difference_in_changes_between_members_as_percent_of_their_mean_size": 6.6}}}, {"quantity": "the level +1/0, in eV over the valence edge of Si", "methods_and_checks": ["Plane-wave PAW DFT, with waves that fade out about a cutoff of 510 eV and end at 561, the one k-point (¼, ¼, ¼) and 0.01 eV of Gaussian smearing. The meta-GGA r²SCAN and the screened hybrid HSE06 each relaxed all the atoms, at a fixed lattice. Each cell is a periodic stack of 200 to 350 atoms or so, and a charge's images are corrected for in a model of layered dielectrics. Each charge has the lowest form that a search found near that site with the charge kept at the defect. Where a level lies outside the stack's gap, one of its charges is only metastable, and may lie several eV over a form that gives its carrier to the bands. A layer's band edges are calculated apart, in the same functional on a k-mesh, and lined up by the potential at its inner atoms. They are the bulk material's, and lack a thin layer's confinement, though a monolayer's are those of the lone sheet. A crystal's have r²SCAN's shift from spin–orbit coupling, which nothing else has, and a glass's lie in the tails of its bands. Against 10 measured levels of dangling bonds at Si and SiC under SiO₂, HSE06 was 0.58 eV off on average (28% of the gap). That failed our check, as it did no better between like cases than predicting no change. On Si its +1/0 levels were on average 0.31 eV too low (28%), and its 0/−1 levels 0.13 eV too high (12%). On SiC those of a C adatom over a second-layer C, which may not be the measured centre, were 2.01 eV too high (62%). Against 46 measured levels of main-group defects in bulk crystals, placed in the middle of such stacks' channels, HSE06 gave a value for 43, and was 0.13 eV off on average (7% of the gap). That missed our marks, but beat predicting no change between like cases. Against 24 measured levels of transition metals placed likewise, HSE06 was 0.18 eV off on average (13% of the gap). That passed our check. Against 9 measured levels in insulators, which are less surely assigned, HSE06 gave a value for 7, and was 0.54 eV off on average (8% of the insulator's calculated gap), mostly too low. That missed our marks, but beat predicting no change between like cases. Against 36 measured valence offsets at insulators, HSE06 was 0.73 eV off on average (36% of their size), mostly too low. That missed our marks, but beat predicting no change between like cases. HSE06's isotropic hyperfine couplings were a median of 22% from 9 measured ones. That missed our marks, but beat predicting no change between like cases."], "members": [{"member": "in charge +1, 6.4 Å into the Si from interface 1, the upper (110) face of Si under SiO₂; in charge 0, 6.5 Å into the Si from interface 1, the upper (110) face of Si under SiO₂ (started beside Si51)", "note": "In HSE06 these two charges are never the lowest together.", "HSE06": 0.99, "HISS": 1.25, "TASK": 0.77, "r²SCAN": 0.69}, {"member": "in charge +1, 3.5 Å into the Si from interface 1, the upper (110) face of Si under SiO₂; in charge 0, 3.4 Å into the Si from interface 1, the upper (110) face of Si under SiO₂ (started beside Si73)", "note": "In HSE06 these two charges are never the lowest together.", "HSE06": 0.89, "HISS": 1.11, "TASK": 0.66, "r²SCAN": 0.57}, {"member": "in charge +1, 1.5 Å into the Si from interface 1, the upper (110) face of Si under SiO₂; in charge 0, 0.6 Å into the Si from interface 1, the upper (110) face of Si under SiO₂ (started beside Si88)", "note": "In HSE06 these two charges are never the lowest together.", "HSE06": 1.29, "HISS": 1.59, "TASK": 1.05, "r²SCAN": 0.95}, {"member": "in charge +1, 0.8 Å into the amorphous SiO₂ from interface 1, the upper (110) face of Si under SiO₂; in charge 0, 1.2 Å into the Si from interface 1, the upper (110) face of Si under SiO₂ (started beside O100)", "note": "In HSE06 these two charges are never the lowest together. In charge +1 the atoms ended in different forms in HSE06 and r²SCAN, so part of their difference is one of structure.", "HSE06": 0.92, "HISS": 1.06, "TASK": 0.6, "r²SCAN": 0.52}, {"member": "in charge +1, 1.2 Å into the amorphous SiO₂ from interface 1, the upper (110) face of Si under SiO₂; in charge 0, 1.2 Å into the Si from interface 1, the upper (110) face of Si under SiO₂ (started beside O97)", "note": "In HSE06 these two charges are never the lowest together.", "HSE06": 1.03, "HISS": 1.17, "TASK": 0.71, "r²SCAN": 0.61}, {"member": "in charge +1, 1.2 Å into the amorphous SiO₂ from interface 1, the upper (110) face of Si under SiO₂; in charge 0, 0.1 Å into the Si from interface 1, the upper (110) face of Si under SiO₂ (started beside O98)", "note": "In HSE06 these two charges are never the lowest together. In HSE06's charge 0 the defect's rebonding has left Si91 short of a bond, about 4 Å away and 1.0 Å into the Si from interface 1, the upper (110) face of Si under SiO₂. In charge 0 an unpaired electron is centred there. A carrier on such an atom counts as staying at the defect, but the place given and the model of the images don't follow it there. ", "HSE06": 1.14, "HISS": 1.34, "TASK": 0.76, "r²SCAN": 0.7}, {"member": "in charge +1, 2.5 Å into the amorphous SiO₂ from interface 2, the first interface of SiO₂ with HfO₂; in charge 0, 1.8 Å into the amorphous SiO₂ from interface 1, the upper (110) face of Si under SiO₂ (started beside O209)", "note": "In HSE06 these two charges are never the lowest together. In HSE06's charge 0 the H is no atom or hydride, but still a proton on an anion, and each electron beyond charge +1 lies on the stack's own atoms beside it.", "HSE06": 1.32, "HISS": 1.54, "TASK": 0.97, "r²SCAN": 0.89}], "agreement": {"margin": 0.05, "HISS against HSE06": {"on_each_member's_sign": {"agree": 7, "disagree": 0}, "on_each_pair's_order": {"agree": 18, "disagree": 0, "too_close_to_tell": 3}, "mean_difference": 0.211, "mean_absolute_difference_as_percent_of_the_mean_size": 19.5, "mean_absolute_difference_in_changes_between_members_as_percent_of_their_mean_size": 33.9}, "TASK against HSE06": {"on_each_member's_sign": {"agree": 7, "disagree": 0}, "on_each_pair's_order": {"agree": 15, "disagree": 0, "too_close_to_tell": 6}, "mean_difference": -0.294, "mean_absolute_difference_as_percent_of_the_mean_size": 27.2, "mean_absolute_difference_in_changes_between_members_as_percent_of_their_mean_size": 36.7}, "r²SCAN against HSE06": {"on_each_member's_sign": {"agree": 7, "disagree": 0}, "on_each_pair's_order": {"agree": 16, "disagree": 0, "too_close_to_tell": 5}, "mean_difference": -0.379, "mean_absolute_difference_as_percent_of_the_mean_size": 35.0, "mean_absolute_difference_in_changes_between_members_as_percent_of_their_mean_size": 33.0}}}, {"quantity": "the formation energy of charge +1, in eV, with atoms exchanged with their elements and the Fermi level at the valence edge of Si", "methods_and_checks": ["Plane-wave PAW DFT, with waves that fade out about a cutoff of 510 eV and end at 561, the one k-point (¼, ¼, ¼) and 0.01 eV of Gaussian smearing. The meta-GGA r²SCAN and the screened hybrid HSE06 each relaxed all the atoms, at a fixed lattice. Each cell is a periodic stack of 200 to 350 atoms or so, and a charge's images are corrected for in a model of layered dielectrics. Each charge has the lowest form that a search found near that site with the charge kept at the defect. Where a level lies outside the stack's gap, one of its charges is only metastable, and may lie several eV over a form that gives its carrier to the bands. A layer's band edges are calculated apart, in the same functional on a k-mesh, and lined up by the potential at its inner atoms. They are the bulk material's, and lack a thin layer's confinement, though a monolayer's are those of the lone sheet. A crystal's have r²SCAN's shift from spin–orbit coupling, which nothing else has, and a glass's lie in the tails of its bands. Against 10 measured levels of dangling bonds at Si and SiC under SiO₂, HSE06 was 0.58 eV off on average (28% of the gap). That failed our check, as it did no better between like cases than predicting no change. On Si its +1/0 levels were on average 0.31 eV too low (28%), and its 0/−1 levels 0.13 eV too high (12%). On SiC those of a C adatom over a second-layer C, which may not be the measured centre, were 2.01 eV too high (62%). Against 46 measured levels of main-group defects in bulk crystals, placed in the middle of such stacks' channels, HSE06 gave a value for 43, and was 0.13 eV off on average (7% of the gap). That missed our marks, but beat predicting no change between like cases. Against 24 measured levels of transition metals placed likewise, HSE06 was 0.18 eV off on average (13% of the gap). That passed our check. Against 9 measured levels in insulators, which are less surely assigned, HSE06 gave a value for 7, and was 0.54 eV off on average (8% of the insulator's calculated gap), mostly too low. That missed our marks, but beat predicting no change between like cases. Against 36 measured valence offsets at insulators, HSE06 was 0.73 eV off on average (36% of their size), mostly too low. That missed our marks, but beat predicting no change between like cases. HSE06's isotropic hyperfine couplings were a median of 22% from 9 measured ones. That missed our marks, but beat predicting no change between like cases."], "members": [{"member": "6.4 Å into the Si from interface 1, the upper (110) face of Si under SiO₂ (started beside Si51)", "HSE06": 0.86, "HISS": 0.68, "r²SCAN": 1.05}, {"member": "3.5 Å into the Si from interface 1, the upper (110) face of Si under SiO₂ (started beside Si73)", "HSE06": 0.76, "HISS": 0.58, "r²SCAN": 0.95}, {"member": "1.5 Å into the Si from interface 1, the upper (110) face of Si under SiO₂ (started beside Si88)", "HSE06": 0.24, "HISS": 0.05, "r²SCAN": 0.48}, {"member": "0.8 Å into the amorphous SiO₂ from interface 1, the upper (110) face of Si under SiO₂ (started beside O100)", "note": "In charge +1 the atoms ended in different forms in HSE06 and r²SCAN, so part of their difference is one of structure.", "HSE06": 0.15, "HISS": -0.03, "r²SCAN": 0.48}, {"member": "1.2 Å into the amorphous SiO₂ from interface 1, the upper (110) face of Si under SiO₂ (started beside O98)", "note": "In HSE06's charge 0 the defect's rebonding has left Si91 short of a bond, about 4 Å away and 1.0 Å into the Si from interface 1, the upper (110) face of Si under SiO₂. In charge 0 an unpaired electron is centred there. A carrier on such an atom counts as staying at the defect, but the place given and the model of the images don't follow it there. ", "HSE06": 0.05, "HISS": -0.15, "r²SCAN": 0.38}, {"member": "1.2 Å into the amorphous SiO₂ from interface 1, the upper (110) face of Si under SiO₂ (started beside O97)", "HSE06": 0.05, "HISS": -0.15, "r²SCAN": 0.38}, {"member": "2.5 Å into the amorphous SiO₂ from interface 2, the first interface of SiO₂ with HfO₂ (started beside O209)", "note": "In HSE06's charge 0 the H is no atom or hydride, but still a proton on an anion, and each electron beyond charge +1 lies on the stack's own atoms beside it.", "HSE06": 0.18, "HISS": 0.0, "r²SCAN": 0.54}], "agreement": {"margin": 0.05, "all methods": {"on_each_member's_sign": {"agree": 2, "disagree": 2, "too_close_to_tell": 3}, "on_each_pair's_order": {"agree": 17, "disagree": 1, "too_close_to_tell": 3}}, "HISS against HSE06": {"on_each_member's_sign": {"agree": 2, "disagree": 0, "too_close_to_tell": 5}, "on_each_pair's_order": {"agree": 18, "disagree": 0, "too_close_to_tell": 3}, "mean_difference": -0.187, "mean_absolute_difference_as_percent_of_the_mean_size": 57.2, "mean_absolute_difference_in_changes_between_members_as_percent_of_their_mean_size": 2.8}, "r²SCAN against HSE06": {"on_each_member's_sign": {"agree": 5, "disagree": 0, "too_close_to_tell": 2}, "on_each_pair's_order": {"agree": 17, "disagree": 1, "too_close_to_tell": 3}, "mean_difference": 0.281, "mean_absolute_difference_as_percent_of_the_mean_size": 86.0, "mean_absolute_difference_in_changes_between_members_as_percent_of_their_mean_size": 22.3}}}, {"quantity": "the level 0/−1, in eV over the valence edge of Si", "methods_and_checks": ["Plane-wave PAW DFT, with waves that fade out about a cutoff of 510 eV and end at 561, the one k-point (¼, ¼, ¼) and 0.01 eV of Gaussian smearing. The meta-GGA r²SCAN and the screened hybrid HSE06 each relaxed all the atoms, at a fixed lattice. Each cell is a periodic stack of 200 to 350 atoms or so, and a charge's images are corrected for in a model of layered dielectrics. Each charge has the lowest form that a search found near that site with the charge kept at the defect. Where a level lies outside the stack's gap, one of its charges is only metastable, and may lie several eV over a form that gives its carrier to the bands. A layer's band edges are calculated apart, in the same functional on a k-mesh, and lined up by the potential at its inner atoms. They are the bulk material's, and lack a thin layer's confinement, though a monolayer's are those of the lone sheet. A crystal's have r²SCAN's shift from spin–orbit coupling, which nothing else has, and a glass's lie in the tails of its bands. Against 10 measured levels of dangling bonds at Si and SiC under SiO₂, HSE06 was 0.58 eV off on average (28% of the gap). That failed our check, as it did no better between like cases than predicting no change. On Si its +1/0 levels were on average 0.31 eV too low (28%), and its 0/−1 levels 0.13 eV too high (12%). On SiC those of a C adatom over a second-layer C, which may not be the measured centre, were 2.01 eV too high (62%). Against 46 measured levels of main-group defects in bulk crystals, placed in the middle of such stacks' channels, HSE06 gave a value for 43, and was 0.13 eV off on average (7% of the gap). That missed our marks, but beat predicting no change between like cases. Against 24 measured levels of transition metals placed likewise, HSE06 was 0.18 eV off on average (13% of the gap). That passed our check. Against 9 measured levels in insulators, which are less surely assigned, HSE06 gave a value for 7, and was 0.54 eV off on average (8% of the insulator's calculated gap), mostly too low. That missed our marks, but beat predicting no change between like cases. Against 36 measured valence offsets at insulators, HSE06 was 0.73 eV off on average (36% of their size), mostly too low. That missed our marks, but beat predicting no change between like cases. HSE06's isotropic hyperfine couplings were a median of 22% from 9 measured ones. That missed our marks, but beat predicting no change between like cases."], "members": [{"member": "in charge 0, 6.5 Å into the Si from interface 1, the upper (110) face of Si under SiO₂; in charge −1, 6.2 Å into the Si from interface 1, the upper (110) face of Si under SiO₂ (started beside Si51)", "note": "In HSE06 these two charges are never the lowest together.", "HSE06": 0.58, "HISS": 0.88, "TASK": 0.5, "r²SCAN": 0.44}, {"member": "in charge 0, 3.4 Å into the Si from interface 1, the upper (110) face of Si under SiO₂; in charge −1, 4.5 Å into the Si from interface 1, the upper (110) face of Si under SiO₂ (started beside Si73)", "note": "In HSE06 these two charges are never the lowest together.", "HSE06": 0.82, "HISS": 1.18, "TASK": 0.73, "r²SCAN": 0.69}, {"member": "in charge 0, 0.6 Å into the Si from interface 1, the upper (110) face of Si under SiO₂; in charge −1, 2.0 Å into the Si from interface 1, the upper (110) face of Si under SiO₂ (started beside Si88)", "note": "In HSE06 these two charges are never the lowest together.", "HSE06": 0.56, "HISS": 0.83, "TASK": 0.53, "r²SCAN": 0.4}, {"member": "in charge 0, 1.2 Å into the Si from interface 1, the upper (110) face of Si under SiO₂; in charge −1, 0.2 Å into the Si from interface 1, the upper (110) face of Si under SiO₂ (started beside O97)", "note": "In HSE06 these two charges are never the lowest together.", "HSE06": 0.98, "HISS": 1.31, "TASK": 0.74, "r²SCAN": 0.74}, {"member": "in charge 0, 1.2 Å into the Si from interface 1, the upper (110) face of Si under SiO₂; in charge −1, 0.0 Å into the Si from interface 1, the upper (110) face of Si under SiO₂ (started beside O100)", "note": "In HSE06 these two charges are never the lowest together. In charge +1 the atoms ended in different forms in HSE06 and r²SCAN, so part of their difference is one of structure.", "HSE06": 0.77, "HISS": 1.14, "TASK": 0.46, "r²SCAN": 0.55}, {"member": "in charge 0, 0.1 Å into the Si from interface 1, the upper (110) face of Si under SiO₂; in charge −1, 0.0 Å into the Si from interface 1, the upper (110) face of Si under SiO₂ (started beside O98)", "note": "In HSE06 these two charges are never the lowest together. In HSE06's charge 0 the defect's rebonding has left Si91 short of a bond, about 4 Å away and 1.0 Å into the Si from interface 1, the upper (110) face of Si under SiO₂. In charge 0 an unpaired electron is centred there. A carrier on such an atom counts as staying at the defect, but the place given and the model of the images don't follow it there. ", "HSE06": 0.92, "HISS": 1.23, "TASK": 0.68, "r²SCAN": 0.68}, {"member": "in charge 0, 1.8 Å into the amorphous SiO₂ from interface 1, the upper (110) face of Si under SiO₂; in charge −1, 1.4 Å into the amorphous SiO₂ from interface 2, the first interface of SiO₂ with HfO₂ (started beside O209)", "note": "In HSE06 these two charges are never the lowest together. In HSE06's charge 0 the H is no atom or hydride, but still a proton on an anion, and each electron beyond charge +1 lies on the stack's own atoms beside it.", "HSE06": 0.09, "HISS": 0.29, "TASK": -0.26, "r²SCAN": -0.19}], "agreement": {"margin": 0.05, "HISS against HSE06": {"on_each_member's_sign": {"agree": 7, "disagree": 0}, "on_each_pair's_order": {"agree": 18, "disagree": 0, "too_close_to_tell": 3}, "mean_difference": 0.306, "mean_absolute_difference_as_percent_of_the_mean_size": 45.3, "mean_absolute_difference_in_changes_between_members_as_percent_of_their_mean_size": 19.8}, "TASK against HSE06": {"on_each_member's_sign": {"agree": 6, "disagree": 1}, "on_each_pair's_order": {"agree": 15, "disagree": 1, "too_close_to_tell": 5}, "mean_difference": -0.191, "mean_absolute_difference_as_percent_of_the_mean_size": 28.4, "mean_absolute_difference_in_changes_between_members_as_percent_of_their_mean_size": 43.3}, "r²SCAN against HSE06": {"on_each_member's_sign": {"agree": 6, "disagree": 1}, "on_each_pair's_order": {"agree": 17, "disagree": 0, "too_close_to_tell": 4}, "mean_difference": -0.201, "mean_absolute_difference_as_percent_of_the_mean_size": 29.9, "mean_absolute_difference_in_changes_between_members_as_percent_of_their_mean_size": 20.1}}}, {"quantity": "the level +1/−1, in eV over the valence edge of Si", "methods_and_checks": ["Plane-wave PAW DFT, with waves that fade out about a cutoff of 510 eV and end at 561, the one k-point (¼, ¼, ¼) and 0.01 eV of Gaussian smearing. The meta-GGA r²SCAN and the screened hybrid HSE06 each relaxed all the atoms, at a fixed lattice. Each cell is a periodic stack of 200 to 350 atoms or so, and a charge's images are corrected for in a model of layered dielectrics. Each charge has the lowest form that a search found near that site with the charge kept at the defect. Where a level lies outside the stack's gap, one of its charges is only metastable, and may lie several eV over a form that gives its carrier to the bands. A layer's band edges are calculated apart, in the same functional on a k-mesh, and lined up by the potential at its inner atoms. They are the bulk material's, and lack a thin layer's confinement, though a monolayer's are those of the lone sheet. A crystal's have r²SCAN's shift from spin–orbit coupling, which nothing else has, and a glass's lie in the tails of its bands. Against 10 measured levels of dangling bonds at Si and SiC under SiO₂, HSE06 was 0.58 eV off on average (28% of the gap). That failed our check, as it did no better between like cases than predicting no change. On Si its +1/0 levels were on average 0.31 eV too low (28%), and its 0/−1 levels 0.13 eV too high (12%). On SiC those of a C adatom over a second-layer C, which may not be the measured centre, were 2.01 eV too high (62%). Against 46 measured levels of main-group defects in bulk crystals, placed in the middle of such stacks' channels, HSE06 gave a value for 43, and was 0.13 eV off on average (7% of the gap). That missed our marks, but beat predicting no change between like cases. Against 24 measured levels of transition metals placed likewise, HSE06 was 0.18 eV off on average (13% of the gap). That passed our check. Against 9 measured levels in insulators, which are less surely assigned, HSE06 gave a value for 7, and was 0.54 eV off on average (8% of the insulator's calculated gap), mostly too low. That missed our marks, but beat predicting no change between like cases. Against 36 measured valence offsets at insulators, HSE06 was 0.73 eV off on average (36% of their size), mostly too low. That missed our marks, but beat predicting no change between like cases. HSE06's isotropic hyperfine couplings were a median of 22% from 9 measured ones. That missed our marks, but beat predicting no change between like cases."], "members": [{"member": "in charge +1, 6.4 Å into the Si from interface 1, the upper (110) face of Si under SiO₂; in charge −1, 6.2 Å into the Si from interface 1, the upper (110) face of Si under SiO₂ (started beside Si51)", "HSE06": 0.78, "HISS": 1.06, "TASK": 0.63, "r²SCAN": 0.57}, {"member": "in charge +1, 3.5 Å into the Si from interface 1, the upper (110) face of Si under SiO₂; in charge −1, 4.5 Å into the Si from interface 1, the upper (110) face of Si under SiO₂ (started beside Si73)", "HSE06": 0.85, "HISS": 1.14, "TASK": 0.7, "r²SCAN": 0.63}, {"member": "in charge +1, 1.5 Å into the Si from interface 1, the upper (110) face of Si under SiO₂; in charge −1, 2.0 Å into the Si from interface 1, the upper (110) face of Si under SiO₂ (started beside Si88)", "HSE06": 0.93, "HISS": 1.21, "TASK": 0.79, "r²SCAN": 0.68}, {"member": "in charge +1, 0.8 Å into the amorphous SiO₂ from interface 1, the upper (110) face of Si under SiO₂; in charge −1, 0.0 Å into the Si from interface 1, the upper (110) face of Si under SiO₂ (started beside O100)", "note": "In charge +1 the atoms ended in different forms in HSE06 and r²SCAN, so part of their difference is one of structure.", "HSE06": 0.85, "HISS": 1.1, "TASK": 0.53, "r²SCAN": 0.53}, {"member": "in charge +1, 1.2 Å into the amorphous SiO₂ from interface 1, the upper (110) face of Si under SiO₂; in charge −1, 0.2 Å into the Si from interface 1, the upper (110) face of Si under SiO₂ (started beside O97)", "HSE06": 1.0, "HISS": 1.24, "TASK": 0.73, "r²SCAN": 0.68}, {"member": "in charge +1, 1.2 Å into the amorphous SiO₂ from interface 1, the upper (110) face of Si under SiO₂; in charge −1, 0.0 Å into the Si from interface 1, the upper (110) face of Si under SiO₂ (started beside O98)", "note": "In HSE06's charge 0 the defect's rebonding has left Si91 short of a bond, about 4 Å away and 1.0 Å into the Si from interface 1, the upper (110) face of Si under SiO₂. In charge 0 an unpaired electron is centred there. A carrier on such an atom counts as staying at the defect, but the place given and the model of the images don't follow it there. ", "HSE06": 1.03, "HISS": 1.28, "TASK": 0.72, "r²SCAN": 0.69}, {"member": "in charge +1, 2.5 Å into the amorphous SiO₂ from interface 2, the first interface of SiO₂ with HfO₂; in charge −1, 1.4 Å into the amorphous SiO₂ from interface 2, the first interface of SiO₂ with HfO₂ (started beside O209)", "note": "In HSE06's charge 0 the H is no atom or hydride, but still a proton on an anion, and each electron beyond charge +1 lies on the stack's own atoms beside it.", "HSE06": 0.71, "HISS": 0.92, "TASK": 0.35, "r²SCAN": 0.35}], "agreement": {"margin": 0.05, "HISS against HSE06": {"on_each_member's_sign": {"agree": 7, "disagree": 0}, "on_each_pair's_order": {"agree": 17, "disagree": 0, "too_close_to_tell": 4}, "mean_difference": 0.257, "mean_absolute_difference_as_percent_of_the_mean_size": 29.3, "mean_absolute_difference_in_changes_between_members_as_percent_of_their_mean_size": 23.6}, "TASK against HSE06": {"on_each_member's_sign": {"agree": 7, "disagree": 0}, "on_each_pair's_order": {"agree": 14, "disagree": 3, "too_close_to_tell": 4}, "mean_difference": -0.243, "mean_absolute_difference_as_percent_of_the_mean_size": 27.6, "mean_absolute_difference_in_changes_between_members_as_percent_of_their_mean_size": 78.4}, "r²SCAN against HSE06": {"on_each_member's_sign": {"agree": 7, "disagree": 0}, "on_each_pair's_order": {"agree": 14, "disagree": 0, "too_close_to_tell": 7}, "mean_difference": -0.289, "mean_absolute_difference_as_percent_of_the_mean_size": 32.8, "mean_absolute_difference_in_changes_between_members_as_percent_of_their_mean_size": 51.4}}}, {"quantity": "the formation energy of charge −1, in eV, with atoms exchanged with their elements and the Fermi level at the valence edge of Si", "methods_and_checks": ["Plane-wave PAW DFT, with waves that fade out about a cutoff of 510 eV and end at 561, the one k-point (¼, ¼, ¼) and 0.01 eV of Gaussian smearing. The meta-GGA r²SCAN and the screened hybrid HSE06 each relaxed all the atoms, at a fixed lattice. Each cell is a periodic stack of 200 to 350 atoms or so, and a charge's images are corrected for in a model of layered dielectrics. Each charge has the lowest form that a search found near that site with the charge kept at the defect. Where a level lies outside the stack's gap, one of its charges is only metastable, and may lie several eV over a form that gives its carrier to the bands. A layer's band edges are calculated apart, in the same functional on a k-mesh, and lined up by the potential at its inner atoms. They are the bulk material's, and lack a thin layer's confinement, though a monolayer's are those of the lone sheet. A crystal's have r²SCAN's shift from spin–orbit coupling, which nothing else has, and a glass's lie in the tails of its bands. Against 10 measured levels of dangling bonds at Si and SiC under SiO₂, HSE06 was 0.58 eV off on average (28% of the gap). That failed our check, as it did no better between like cases than predicting no change. On Si its +1/0 levels were on average 0.31 eV too low (28%), and its 0/−1 levels 0.13 eV too high (12%). On SiC those of a C adatom over a second-layer C, which may not be the measured centre, were 2.01 eV too high (62%). Against 46 measured levels of main-group defects in bulk crystals, placed in the middle of such stacks' channels, HSE06 gave a value for 43, and was 0.13 eV off on average (7% of the gap). That missed our marks, but beat predicting no change between like cases. Against 24 measured levels of transition metals placed likewise, HSE06 was 0.18 eV off on average (13% of the gap). That passed our check. Against 9 measured levels in insulators, which are less surely assigned, HSE06 gave a value for 7, and was 0.54 eV off on average (8% of the insulator's calculated gap), mostly too low. That missed our marks, but beat predicting no change between like cases. Against 36 measured valence offsets at insulators, HSE06 was 0.73 eV off on average (36% of their size), mostly too low. That missed our marks, but beat predicting no change between like cases. HSE06's isotropic hyperfine couplings were a median of 22% from 9 measured ones. That missed our marks, but beat predicting no change between like cases."], "members": [{"member": "6.2 Å into the Si from interface 1, the upper (110) face of Si under SiO₂ (started beside Si51)", "HSE06": 2.43, "HISS": 2.81, "r²SCAN": 2.18}, {"member": "4.5 Å into the Si from interface 1, the upper (110) face of Si under SiO₂ (started beside Si73)", "HSE06": 2.47, "HISS": 2.86, "r²SCAN": 2.21}, {"member": "2.0 Å into the Si from interface 1, the upper (110) face of Si under SiO₂ (started beside Si88)", "HSE06": 2.1, "HISS": 2.47, "r²SCAN": 1.84}, {"member": "0.2 Å into the Si from interface 1, the upper (110) face of Si under SiO₂ (started beside O97)", "HSE06": 2.05, "HISS": 2.34, "r²SCAN": 1.73}, {"member": "0.0 Å into the Si from interface 1, the upper (110) face of Si under SiO₂ (started beside O98)", "note": "In HSE06's charge 0 the defect's rebonding has left Si91 short of a bond, about 4 Å away and 1.0 Å into the Si from interface 1, the upper (110) face of Si under SiO₂. In charge 0 an unpaired electron is centred there. A carrier on such an atom counts as staying at the defect, but the place given and the model of the images don't follow it there. ", "HSE06": 2.11, "HISS": 2.42, "r²SCAN": 1.75}, {"member": "0.0 Å into the Si from interface 1, the upper (110) face of Si under SiO₂ (started beside O100)", "note": "In charge +1 the atoms ended in different forms in HSE06 and r²SCAN, so part of their difference is one of structure.", "HSE06": 1.85, "HISS": 2.16, "r²SCAN": 1.54}, {"member": "1.4 Å into the amorphous SiO₂ from interface 2, the first interface of SiO₂ with HfO₂ (started beside O209)", "note": "In HSE06's charge 0 the H is no atom or hydride, but still a proton on an anion, and each electron beyond charge +1 lies on the stack's own atoms beside it.", "HSE06": 1.59, "HISS": 1.83, "r²SCAN": 1.23}], "agreement": {"margin": 0.05, "all methods": {"on_each_member's_sign": {"agree": 7, "disagree": 0}, "on_each_pair's_order": {"agree": 17, "disagree": 0, "too_close_to_tell": 4}}, "HISS against HSE06": {"on_each_member's_sign": {"agree": 7, "disagree": 0}, "on_each_pair's_order": {"agree": 18, "disagree": 0, "too_close_to_tell": 3}, "mean_difference": 0.327, "mean_absolute_difference_as_percent_of_the_mean_size": 15.7, "mean_absolute_difference_in_changes_between_members_as_percent_of_their_mean_size": 17.9}, "r²SCAN against HSE06": {"on_each_member's_sign": {"agree": 7, "disagree": 0}, "on_each_pair's_order": {"agree": 17, "disagree": 0, "too_close_to_tell": 4}, "mean_difference": -0.303, "mean_absolute_difference_as_percent_of_the_mean_size": 14.5, "mean_absolute_difference_in_changes_between_members_as_percent_of_their_mean_size": 15.3}}}]}